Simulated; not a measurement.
{"film": "amorphous In–Zn oxide (In:Zn = 2:1)", "defect": "one added O", "series": "Added O atoms in amorphous In–Zn oxide (In:Zn = 2:1), from site to site", "method": "Plane-wave PAW DFT in our DFT code, at the one k-point (¼, ¼, ¼) and at the film's own fixed lattice. r²SCAN found the structures, with the middle of a smooth cutoff at 330 eV in the searches and then at 540 eV. HSE06, DD-PBE0 and HISS are single points at those structures, at 510 eV. DD-PBE0 has 1/ε∞ = 0.246 of exact exchange, by the film's calculated ε∞, and HISS is a double range-separated hybrid. An even number of electrons was relaxed without spin, and then tested for a lower magnetic state in r²SCAN, but in the hybrids only at a peroxide's saddles with a narrow gap. \"HSE06, relaxed\" is no single point, but has each structure converged again in HSE06. At each charge DFT relaxed starting structures about the site. Where a first round of those gave a form of the wanted sort, with an even number of electrons, a learned potential proposed more. The lowest form of that sort was taken, which needn't be the lowest in the cell. Where hops were searched, it then settled, step by step, into any lower minimum that it reaches with its charge kept, either over less than 0.2 eV or, if that minimum is no hop away, by a way no higher than its lowest hop. The film wasn't annealed about it. At −2 the added O is an oxide ion like the rest, and is taken to be the one that is left over when all O are matched to the perfect film's sites by the least movement. At 0 two O are bonded, as a peroxide. The first starts lay within about 3.5 Å of the chosen O, and were followed wherever they relaxed to. The charge −1, which has one hole within 4.2 Å of the added O, was searched from their forms. A single hole counts as trapped if two atoms have at least 0.45 of its spin in r²SCAN, by Hirshfeld's moments. r²SCAN tends to spread a hole, and to distort the film too little about it. It may find none where a hybrid would, and the hybrids' single points may bind one too weakly. That, or a missed form, would make the correlation energy U too low. So a hole was also relaxed in HSE06 directly, with the metals pushed back from one O near the defect, and the spin set there. It began from r²SCAN's lowest minimum, or from the form with no hole, and r²SCAN's starts may include its result. In \"HSE06, relaxed\", levels and comparisons between sites take the lower of the two forms, unless that hole went over 4.2 Å away. Where it's over 0.1 eV the lower, those comparisons leave out the other methods' values that involve this charge, as a film's means always do. They leave out those values in every method where HSE06's hole didn't stay at the defect, and r²SCAN's lies over 0.2 eV above one that spread or went elsewhere. A formation energy has the Fermi level at the same method's conduction edge, counts O from ½O₂ at rest, and has Kumagai and Oba's correction for a charge's images. A level (q/q′) is the Fermi level at which those charges' lowest forms tie. Unless they say otherwise, levels are counted from the same method's conduction edge in the perfect cell, with its atoms at rest, so a positive one is in the band. The valence edge is that cell's highest filled level, and a level under it means that the holes would rather be in the band. Two charges' forms may lie at different places, and what is calculated from both then includes the energy of that move. The edges are from a 2×2×2 mesh through Γ. Electrons that spread over more than a quarter of the atoms are the band's, and give no value. Atoms' charges and spins, lengths and harmonic wavenumbers are r²SCAN's, the last with all but the defect's own atoms held. A free energy adds the ideal gases, those atoms' modes and an O₂'s spin states, less the chosen O's three modes for each O of the film that those atoms include or replace, and no other change in the film's vibrations or edges. To see whether the glass itself had relaxed, each of r²SCAN's forms was undone and relaxed, which can miss a gain. A form one hop away wasn't, and may include one. It's the end of a hop that was recorded, and others may end lower. In, Ga and Zn count as bonded to O, F or N within 2.65, 2.35 and 2.5 Å, and to Cl within 0.35 more. Two anions are bonded within 2.1 Å, or 2.3 with Cl. A metal's count of O leaves out an added O₂. Its bond to O is broken or made if it passes that length by 0.15 Å on both sides. Coordinates are in Å from the middle of the defect's anions, or from the O that has most of a lone hole, as are a form's distances to the chosen site and to other forms. The film's change leaves out any atom that is added or taken out, with its bonds.", "film's_making": "The film is modelled by 8 cubic, periodic and stoichiometric cells of 168 atoms, with no surface and no hydrogen of their own. A learned potential cooled each from a melt, at 30 K/ps from 1,900 to 700 K, at no pressure. Most compositions were cooled more slowly, but those like this one then tend to crystallise. r²SCAN relaxed the cells to zero pressure, though a cube keeps a shear stress of about 1 GPa, and aged them: it put a vacancy (neutral, and +2) or a proton at each O, or a hydride beside each metal atom, relaxed, undid that and relaxed again, and kept any form that was over 0.04 eV lower with no O–O or metal–metal bond. A wider search can still find lower ones. A sputtered or ALD film isn't made so, and its structure may differ.", "known_errors": "At 30 sites of ten such defects in three compositions, r²SCAN's search was repeated with up to twice the starts and other random shakes. Of their 55 forms, 51 kept their energy within 0.05 eV. The other four differed by 0.3 to 0.5 eV (20 to 35% of r²SCAN's mean gap), two each way, so a search can miss a lower form. In cells four times as large, relaxed again in r²SCAN at the lower cutoff and with no new search, 55 formation energies moved by 0.13 eV, and 39 levels by 0.12 (root mean squares; both about 9% of that gap). Those of charged added O, of two holes and of two trapped electrons moved by up to 0.5. At the same structures, 16 r²SCAN levels differed in VASP by 0.04 eV, and 47 formation energies by 0.08 (root mean squares; 3 and 6% of that gap). From each method's conduction edge, 27 two-electron levels of added O, and of N, F or Cl in an O's place, lay on average 0.60 eV higher in r²SCAN than in the RPA with G₀W₀'s edge, and 0.42 higher in HSE06 (20 and 14% of G₀W₀'s gap). DD-PBE0's and HISS's differed from the RPA's by 2 and 4% of it (root mean squares).", "lab_check": "No energy or level of this defect in an amorphous film was compared with a measurement, so those and their trends with composition are unchecked. We found no sound measured energy of a peroxide of In, Ga or Zn. In crystals, the enthalpies of making Li₂O₂, SrO₂ and BaO₂ from their metals' oxides and O₂ were compared with measured ones, at 298 K and with r²SCAN's harmonic modes. HSE06's were too high by 0.29 eV for each added O (a root mean square; 49% of their size), which misses our bar of 0.2 eV, DD-PBE0's by 49%, HISS's by 41% and r²SCAN's by 27%. HSE06's changes between metals were off by 17% of the measured changes, within our bar of 50%. HSE06's gap of amorphous InGaZnO₄ is 21% under measured ones, and DD-PBE0's and HISS's are 8 to 9% over.", "cell": {"atoms": "In48 Zn24 O96", "side_Å": 13.08, "film's_density_g/cm³": 6.48}, "site": "cell 8, site 105, an O that was chosen at random, apart from its cell's others", "cell's_gap_eV": {"r²SCAN": 0.83, "HSE06": 1.89, "DD-PBE0": 2.54, "HISS": 2.77, "HSE06, relaxed": 1.99}, "calculated_static_permittivity_in_the_correction": 14.2, "charges": [{"charge": "0", "starting_structures": "48", "it_is": "a peroxide ion", "bonds": ["O–O at 1.521 Å"], "its_anions": [{"atom": "O", "its_metals_(and_how_many_O_each_has)": "In at 2.16 Å (6 O), In at 2.36 Å (6 O), In at 2.43 Å (7 O), In at 2.57 Å (6 O)", "Bader_charge_e": -0.79}, {"atom": "O", "its_metals_(and_how_many_O_each_has)": "In at 2.20 Å (6 O), In at 2.31 Å (7 O)", "Bader_charge_e": -0.69}], "from_the_chosen_site_Å": 2.96, "film's_change": {"furthest_move": "O by 0.66 Å", "move_over_0.5_Å": "1 O and 1 In", "bonds_broken": "1 In–O", "bonds_made": "1 In–O"}, "atoms_within_3.5_Å_xyz": "O -0.76 0.00 0.01; O 0.76 0.00 -0.01; In 0.22 -1.53 1.62; In -0.85 1.51 -1.52; In 1.21 1.67 1.35; In -1.54 -1.77 -1.33; O -0.27 -2.72 0.05; O 0.41 0.14 2.78; O -0.78 -0.28 -2.70; O -0.14 2.93 -0.13; In -3.06 0.10 1.15; O -2.78 1.68 -0.41; O -2.00 -1.57 2.18", "its_own_atoms'_wavenumbers_cm⁻¹": [823, 432, 400, 304, 269, 181], "formation_energy_eV": {"r²SCAN": 0.75, "HSE06": 0.94, "DD-PBE0": 0.94, "HISS": 0.85, "HSE06, relaxed": 0.92}, "to_add_for_a_free_energy_eV": {"against": "0.2 bar of O₂"}}, {"charge": "−1", "starting_structures": "9, of which 7 spread the hole over many atoms", "its_anions": [{"atom": "O", "its_metals_(and_how_many_O_each_has)": "In at 2.14 Å (6 O), In at 2.18 Å (6 O), In at 2.19 Å (6 O), In at 2.41 Å (7 O)", "Bader_charge_e": -1.16, "spin": 0.26}], "atoms_with_at_least_0.1_of_the_hole's_spin": [{"atom": "O", "its_metals_(and_how_many_O_each_has)": "In at 2.20 Å (6 O), In at 2.21 Å (6 O), In at 2.32 Å (7 O)", "Bader_charge_e": -0.93, "spin": 0.62, "is_the_defect's_own_atom": false}, {"atom": "O", "its_metals_(and_how_many_O_each_has)": "In at 2.14 Å (6 O), In at 2.18 Å (6 O), In at 2.19 Å (6 O), In at 2.41 Å (7 O)", "Bader_charge_e": -1.16, "spin": 0.26, "from_the_first_Å": 2.34, "is_the_defect's_own_atom": true}], "from_the_chosen_site_Å": 3.38, "film's_change": {"furthest_move": "O by 0.88 Å", "move_over_0.5_Å": "2 O and 1 In", "bonds_broken": "1 In–O", "bonds_made": "1 In–O"}, "atoms_within_3.5_Å_xyz": "O 0.00 0.00 0.00; In 0.98 1.30 -1.39; In -1.79 0.24 1.22; In -0.40 -1.72 -1.31; O 2.33 0.19 -0.06; In 1.42 -1.29 1.47; O -0.82 -1.52 2.15; O -1.81 2.10 0.11; O 0.52 -0.32 -2.72; O 0.97 -2.64 0.02; O -2.31 -1.69 -0.43; O 1.17 2.96 -0.06; O 1.65 0.27 2.76; Zn -0.39 3.03 1.23; In 2.54 1.83 1.42; O -1.28 1.62 2.76", "formation_energy_eV": {"r²SCAN": 0.48, "HSE06": 0.81, "DD-PBE0": 0.51, "HISS": 0.38, "HSE06, relaxed": 0.77}, "of_which_the_images'_correction_in_r²SCAN_eV": 0.08, "the_hole_as_it_relaxed_in_HSE06_directly,_with_that_method's_lengths_and_spins": {"its_anions": [{"atom": "O", "its_metals_(and_how_many_O_each_has)": "In at 2.07 Å (5 O), In at 2.10 Å (6 O), In at 2.19 Å (6 O)", "spin": 0.23}], "atoms_with_at_least_0.1_of_the_hole's_spin": [{"atom": "O", "its_metals_(and_how_many_O_each_has)": "In at 2.08 Å (5 O), Zn at 2.13 Å (5 O), In at 2.43 Å (5 O)", "spin": 0.71, "is_the_defect's_own_atom": false}, {"atom": "O", "its_metals_(and_how_many_O_each_has)": "In at 2.07 Å (5 O), In at 2.10 Å (6 O), In at 2.19 Å (6 O)", "spin": 0.23, "from_the_first_Å": 2.3, "is_the_defect's_own_atom": true}], "from_the_chosen_site_Å": 4.01, "from_the_other_charges'_forms_Å": {"0": 2.0, "−2": 0.7}, "film's_change": {"furthest_move": "Zn by 0.98 Å", "move_over_0.5_Å": "1 Zn and 4 O", "bonds_broken": "2 In–O and 1 Zn–O", "bonds_made": "1 In–O and 1 Zn–O"}, "formation_energy_eV": {"HSE06, relaxed": 0.81}, "notes": ["This is from a second start. From the first, which isn't counted, the hole went to an O 5.2 Å away, where it lies 0.04 eV higher."]}}, {"charge": "−2", "starting_structures": "48", "it_is": "an oxide ion", "its_anions": [{"atom": "O", "its_metals_(and_how_many_O_each_has)": "In at 2.11 Å (5 O), In at 2.14 Å (6 O), In at 2.17 Å (6 O), In at 2.27 Å (6 O)", "Bader_charge_e": -1.29}], "from_the_chosen_site_Å": 3.48, "film's_change": {"furthest_move": "O by 0.96 Å", "move_over_0.5_Å": "6 O and 1 Zn", "bonds_broken": "3 In–O and 2 Zn–O", "bonds_made": "2 In–O and 3 Zn–O"}, "atoms_within_3.5_Å_xyz": "O 0.00 0.00 0.00; In -1.56 0.34 1.38; In 1.03 1.36 -1.29; In -0.29 -1.71 -1.30; In 1.70 -0.93 1.18; O -0.51 -1.54 2.17; O 2.68 0.52 -0.19; O -1.57 2.24 0.25; O 0.68 -0.28 -2.67; O 1.21 -2.56 0.05; O -2.20 -1.89 -0.49; O 1.84 0.40 2.71; O 1.39 3.13 -0.05; Zn -1.60 -2.84 1.15; Zn -0.15 3.30 1.15", "its_own_atoms'_wavenumbers_cm⁻¹": [562, 462, 360], "formation_energy_eV": {"r²SCAN": -0.3, "HSE06": -0.25, "DD-PBE0": -0.84, "HISS": -1.13, "HSE06, relaxed": -0.32}, "of_which_the_images'_correction_in_r²SCAN_eV": 0.24, "to_add_for_a_free_energy_eV": {"against": "0.2 bar of O₂"}}], "between_the_charges'_forms_in_r²SCAN_Å": {"0 and −1": 1.3, "0 and −2": 1.5, "−1 and −2": 0.2}, "levels_from_the_conduction_edge_eV": {"(0/−2)": {"r²SCAN": -0.52, "HSE06": -0.59, "DD-PBE0": -0.89, "HISS": -0.99, "HSE06, relaxed": -0.62}, "(0/−1)": {"r²SCAN": -0.27, "HSE06": -0.13, "DD-PBE0": -0.43, "HISS": -0.48, "HSE06, relaxed": -0.14}, "(−1/−2)": {"r²SCAN": -0.77, "HSE06": -1.06, "DD-PBE0": -1.35, "HISS": -1.5, "HSE06, relaxed": -1.1}}, "those_levels_over_the_valence_edge_eV": {"(0/−2)": {"r²SCAN": 0.3, "HSE06": 1.29, "DD-PBE0": 1.65, "HISS": 1.78, "HSE06, relaxed": 1.37}, "(0/−1)": {"r²SCAN": 0.55, "HSE06": 1.76, "DD-PBE0": 2.11, "HISS": 2.29, "HSE06, relaxed": 1.85}, "(−1/−2)": {"r²SCAN": 0.05, "HSE06": 0.83, "DD-PBE0": 1.19, "HISS": 1.27, "HSE06, relaxed": 0.9}}, "correlation_energy_U,_the_second_electron's_level_less_the_first's_eV": {"r²SCAN": -0.5, "HSE06": -0.93, "DD-PBE0": -0.92, "HISS": -1.02, "HSE06, relaxed": -0.95}, "stablest_of_these_charges_at_the_conduction_edge,_before_any_hop": {"r²SCAN": "−2", "HSE06": "−2", "DD-PBE0": "−2", "HISS": "−2", "HSE06, relaxed": "−2"}, "those_methods_agree_on_it": true, "notes": ["At charge 0, this is the form into which it settled while its hops were searched, 0.08 eV under the first search's lowest in r²SCAN.", "At charge 0, the film doesn't go back once the defect is undone, but in r²SCAN stays 0.10 eV over where it began.", "At charge −1, r²SCAN's search also reached a form that is 0.32 eV lower, but isn't counted, as it spreads its hole over many atoms."], "note_on_the_runs": "A run of rough relaxations has up to four, with the time of all and the steps of the longest.", "run_times": ["rough r²SCAN relaxations of a search, in our DFT code, 43 runs (168 to 169 atoms): 63 to 1,909 s each on 4 vCPUs (AMD EPYC, AMD EPYC 9755, Intel Xeon).", "relaxations with a learned potential, and not DFT, 2 runs (169 atoms): 5 to 11 s each on one shared H100.", "r²SCAN relaxation and single point, in our DFT code, 7 runs (168 to 169 atoms): 200 to 1,225 s each on 8 vCPUs (AMD EPYC, AMD EPYC 9755, Intel Xeon).", "single points in HSE06, DD-PBE0, HISS, with the search for lower states, in our DFT code, 5 runs (169 atoms): 41 to 108 s each on one H100.", "HSE06 relaxation and single point, in our DFT code, 7 runs (169 atoms): 23 to 77 s each on one H100.", "r²SCAN force constants by finite differences, in our DFT code, 4 runs (168 to 169 atoms): 219 to 541 s each on 8 vCPUs (AMD EPYC, AMD EPYC 9755).", "the molecule O₂ in each method, in our DFT code (2 atoms): 246 s on 8 vCPUs (AMD EPYC).", "single points in HSE06, DD-PBE0, HISS, with the search for lower states, in our DFT code (168 atoms): 52 s on one H200.", "HSE06 relaxation and single point, in our DFT code (168 atoms): 20 s on one H200.", "single points in r²SCAN, HSE06, DD-PBE0, HISS, with the search for lower states, in our DFT code (168 atoms): 125 s on one H200.", "single points in HSE06, with the search for lower states, in our DFT code (168 atoms): 38 s on one H200."]}